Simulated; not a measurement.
{"formula": "NbPdBi", "space_group": "I4/mmm", "property": "Bader charges", "method": {"name": "r²SCAN, with Bader's analysis of the density", "program": "our DFT code", "known_error": "In our tests on over 100 crystals, our DFT code's and VASP's mean charges of an element differed by 0.01 e in the median, and by about 0.3 e at most, in perchlorates, where our DFT code's match a calculation with all the electrons."}, "notes": ["A Bader charge is not an oxidation state: in a salt it's usually smaller, and in an alloy it also counts how the atoms share the space.", "Our own script averages the atoms' charges, and gives any maximum of the density on a bond between two like atoms of a non-metal or metalloid to those atoms.", "Electrons between the atoms, as in an electride, count as an atom's unless the density has a maximum there.", "The values leave out spin–orbit coupling."], "values": {"mean_charges_e": {"Nb": 0.8, "Pd": -0.77, "Bi": -0.03}, "mean_basin_volumes_Å3": {"Nb": 15.7, "Pd": 19.8, "Bi": 25.6}}, "structure": {"cell": {"a": 4.105, "c": 14.495}, "sites": [["Nb", "4c", 0, 0.5, 0], ["Pd", "4e", 0, 0, 0.1357], ["Bi", "4e", 0, 0, 0.339]], "relaxed_in": "r²SCAN", "starting_structure": "a calculated one from the Alexandria database"}, "ground_state": {"method": "r²SCAN", "program": "our DFT code", "energy_above_hull_meV_per_atom": 33, "magnetic_order": "none"}, "run_times": {"this_property": ["Our DFT code, r²SCAN single point with Bader charges (6 atoms, 800 k-points): 16 s on 4 vCPUs (AMD EPYC)."]}}